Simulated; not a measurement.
{"formula": "BaRhCuSb2", "space_group": "P4/nmm", "property": "optical response and colour of a metal", "method": {"name": "r²SCAN", "program": "dft", "known_error": "In our tests on 21 metals, its reflectance near 633 nm missed the measured one by 4 percentage points in the median, but by 19 to 28 in copper, TiN and AuAl₂, and in an earlier test by 38 in VN."}, "notes": ["The spectrum is that of independent particles, without local fields or spin–orbit coupling. The free electrons' damping isn't calculated, but taken as 0.1 eV. The transitions between bands are smeared by 0.1 eV, and their lifetimes, which would smooth peaks and dips, are left out.", "A reflectance is a flat surface's at normal incidence, and the colour is that of its mirror reflection in daylight. They and ε are means over polarisations. The film is free-standing and has that mean ε, and the sunlight is AM1.5G. The sphere is far smaller than the wavelength, and a value for a range is a mean over photon energy. The dip is the lowest clear local minimum from 390 to 750 nm, and its place is only rough.", "r²SCAN puts the filled d bands of Cu too high, so any transitions from them begin too low, in a true metal by some tenths of an eV.", "The lowest plasmon is taken as the first energy at which ε₁ rises through zero with an ε₂ under 2, or under 5 if that zero is sharp. The strongest peak of energy loss can lie far higher. Over 8 eV ε₁ often grazes zero, so the plasmon can be many eV wide, and another zero could have counted. Its energy hasn't been tested against measurement."], "values": {"unscreened_plasma_energy_of_free_electrons_eV": 4.32, "least_unscreened_plasma_energy_over_polarisations_eV": 2.91, "polarisation_of_plasmon_and_onset": "across c", "lowest_plasmon_eV": 12.51, "interband_onset_eV": null, "reflectance_percent": {"450 nm": 30, "550 nm": 32, "633 nm": 41, "650 nm": 42}, "permittivity_at_633_nm": {"ε1": -0.73, "ε2": 7.8}, "dip_in_reflectance": {"wavelength_nm": 500, "reflectance_percent": 26}, "interband_ε2": {"0.5 eV": 42, "0.75 eV": 29, "1 eV": 19, "1.25 eV": 15, "1.5 eV": 11, "2 eV": 7.6, "3 eV": 8.4, "5 eV": 8.5}, "plasmonic_quality_−ε1/ε2_at_633_nm": 0.09, "colour_CIELAB": {"L*": 65, "a*": 10, "b*": 6, "C*": 11}, "sunlight_absorbed_by_an_opaque_piece_percent": 48, "daylight_through_a_10_nm_film_percent": 52, "width_of_hyperbolic_range_eV": 0.0, "absorption_of_a_small_sphere_in_water_um2_per_um3": {"400 to 700 nm": 21, "700 to 1350 nm": 10}, "mean_interband_ε2_from_800_to_2500_nm": 21}, "structure": {"origin_choice": 2, "cell": {"a": 4.7, "c": 10.638}, "sites": [["Ba", "2c", 0.25, 0.25, 0.2414], ["Rh", "2c", 0.25, 0.25, 0.6151], ["Cu", "2a", 0.75, 0.25, 0], ["Sb", "2b", 0.75, 0.25, 0.5], ["Sb", "2c", 0.25, 0.25, 0.8689]], "relaxed_in": "r²SCAN", "starting_structure": "a calculated one from the Open Quantum Materials Database"}, "ground_state": {"method": "r²SCAN", "program": "dft", "energy_above_hull_meV_per_atom": 24, "magnetic_order": "none"}, "notes_on_the_results": {"notes": ["The free electrons' plasma energy is 4.32 eV (4.9 across c and 2.9 along c). The plasmon is given for light polarised across c, where the crystal conducts best. That polarisation's ε₁ first rises through zero at 1.93 eV, but with an ε₂ of 7.9 that is too damped to count as a plasmon. The lowest zero that is sharp, or has little loss, is the plasmon at 12.51 eV.", "Up to 8 eV, the mean ε₂ of the transitions between bands has a local peak of 11 at 3.3 eV. For light polarised across c, the ε₂ of the transitions between bands is already over 1 at 0.3 eV, the lowest energy that is looked at, so no onset is given. A clear window, in which it stays under 1 just above the plasmon, is looked for only where the plasmon lies under 5 eV.", "At 633 nm, by axis, ε is 0.34 + 8.0i across c and −2.9 + 7.2i along c. Depending on the polarisation, it reflects 38% across c and 47% along c, a contrast of 10 points by the unrounded values.", "Between 0.5 and 5 eV, a small sphere of it in water absorbs with its most prominent peak at 2.16 eV, where its cross-section for each volume is 27 μm² per μm³ and ε is −0.86 + 5.3i for the polarisation that absorbs most. By 5 eV that cross-section has risen further, to 51. The sphere's plasmon needs ε₁ near −3.5 and a small ε₂.", "From 5.44 eV to 6.63 eV, ε₁ is negative for one polarisation and positive for another, and that is the widest of several such stretches. But to count as hyperbolic it has to be larger in size than ε₂ in both, and no such range is 0.05 eV wide. Within that stretch it comes nearest at 6.08 eV, where ε is −1.7 + 6.9i across c and 1.3 + 5.8i along c."]}, "run_times": {"this_property": ["r²SCAN single point with independent-particle optics (10 atoms, 256 k-points, 128-point k-mesh for the optics, 164 bands, k·p interpolation between the k-points): 2.4 min on 4 vCPUs (AMD EPYC)."]}}